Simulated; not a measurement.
{"formula": "Ce2Ir4GeSi3", "space_group": "P-4m2", "property": "magnetic ground state among collinear orders", "method": {"name": "r²SCAN", "program": "dft", "known_error": "On compounds of Ce, Yb and the actinides in our tests, it told rightly whether a magnet has a net moment or is an antiferromagnet in 29 of 41, and gave moments to 30 of 43 that have no magnetic order. Its competing phases and elements may have used any of our builds. Put on one zero, their energies agreed within 0.13 meV per atom in nine of ten, but about one magnetic run in fifty ended in another state."}, "notes": ["The moments are spins alone, and a site's is that within a sphere whose radius is about 0.4 of its atom's shortest bond.", "The values with spin–orbit coupling rest on a further run, with no atom moved and the spins started along c. All the others leave it out. A small change in Ce's spin doesn't show that the coupling matters little.", "r²SCAN leaves the 4f electron of trivalent Ce at the Fermi level, which can make an insulator a metal. A partly filled 4f shell has several states in r²SCAN, and a calculation can end in one that is up to 0.1 eV per atom above the lowest.", "r²SCAN can give a metal moments that are too large, or that the real one lacks, and can choose the wrong order.", "The moment on Ce is the spin alone, without the orbital moment, which opposes the spin and is usually larger."], "caution": "Some of these results are doubtful; see the notes after them.", "structure": {"cell": {"a": 4.182, "c": 9.9}, "sites": [["Ce", "2g", 0, 0.5, 0.2551], ["Ir", "1a", 0, 0, 0], ["Ir", "1b", 0.5, 0.5, 0], ["Ir", "2g", 0, 0.5, 0.6317], ["Ge", "1c", 0.5, 0.5, 0.5], ["Si", "1d", 0, 0, 0.5], ["Si", "2g", 0, 0.5, 0.8722]], "relaxed_in": "r²SCAN", "starting_structure": "a calculated one from the Alexandria database"}, "values": {"magnetic_order": "antiferromagnetic", "kind_of_order_is_decided_in_this_method": false, "net_moment_μB_per_formula_unit": 0.0, "site_moments_μB": {"Ce": [0.71, -0.71]}, "with_spin_orbit": {"sizes_of_spin_moments_μB": {"Ce": 0.64}}, "without_it_on_the_same_k_points": {"sizes_of_spin_moments_μB": {"Ce": 0.7}}, "list_of_orders": [{"order": "the ground state's order (spins opposed in none of the Ce–Ce pairs at 4.18 Å, all at 5.68 Å and none at 5.85 Å)", "energy_meV_per_magnetic_atom": -1.5}, {"order": "parallel spins", "energy_meV_per_magnetic_atom": 0}, {"order": "spins opposed in half of the Ce–Ce pairs at 4.18 Å, half at 5.68 Å and half at 5.85 Å", "energy_meV_per_magnetic_atom": 6.1}, {"order": "spins opposed in all of the Ce–Ce pairs at 4.18 Å, half at 5.68 Å and half at 5.85 Å", "energy_meV_per_magnetic_atom": 7.3}]}, "ground_state": {"method": "r²SCAN", "program": "dft", "energy_above_hull_meV_per_atom": 0}, "notes_on_the_results": {"notes": ["By their coarse meshes of k-points, the list's energies can be several meV off.", "The magnetic order is undecided, since the lowest states are too close to rank with confidence. One of them has a net moment of 1.5 μB per formula unit, and the values are for another. Spins are parallel out to 4.18 Å, and opposed in all of the Ce–Ce pairs at 5.68 Å and in none at 5.85 Å. The spins form (001) layers 4.8 to 5.1 Å apart, two up and two down.", "This is the lowest state found from eight collinear starts. The list's distances and energies, per Ce, are from rougher runs with fewer k-points, on the structure relaxed from parallel spins. With the full k-points, and relaxed only where that promised a gain, this state lies 0.6 meV per Ce below parallel spins. Relaxing this order promised next to no gain, so its structure is the one to which the parallel start relaxed. The list leaves out further states, from +8.3 up."]}}